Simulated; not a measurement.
{"formula": "ZrAsP", "space_group": "P4/nmm", "property": "optical response and colour of a metal", "method": {"name": "r²SCAN", "program": "dft", "known_error": "In our tests on 21 metals, its reflectance near 633 nm missed the measured one by 4 percentage points in the median, but by 19 to 28 in copper, TiN and AuAl₂, and in an earlier test by 38 in VN."}, "notes": ["The spectrum is that of independent particles, without local fields or spin–orbit coupling. The free electrons' damping isn't calculated, but taken as 0.1 eV. The transitions between bands are smeared by 0.1 eV, and their lifetimes, which would smooth peaks and dips, are left out.", "A reflectance is a flat surface's at normal incidence, and the colour is that of its mirror reflection in daylight. They and ε are means over polarisations. The film is free-standing and has that mean ε, and the sunlight is AM1.5G. The sphere is far smaller than the wavelength, and a value for a range is a mean over photon energy.", "The lowest plasmon is taken as the first energy at which ε₁ rises through zero with an ε₂ under 2, or under 5 if that zero is sharp. The strongest peak of energy loss can lie far higher. Over 8 eV ε₁ often grazes zero, so the plasmon can be many eV wide, and another zero could have counted. Its energy hasn't been tested against measurement."], "values": {"unscreened_plasma_energy_of_free_electrons_eV": 4.99, "least_unscreened_plasma_energy_over_polarisations_eV": 2.11, "polarisation_of_plasmon_and_onset": "across c", "lowest_plasmon_eV": 19.24, "interband_onset_eV": null, "reflectance_percent": {"450 nm": 52, "550 nm": 57, "633 nm": 54, "650 nm": 53}, "permittivity_at_633_nm": {"ε1": 13, "ε2": 26}, "interband_ε2": {"0.5 eV": 23, "0.75 eV": 18, "1 eV": 12, "1.25 eV": 14, "1.5 eV": 18, "2 eV": 27, "3 eV": 16, "5 eV": 15}, "colour_CIELAB": {"L*": 80, "a*": -3, "b*": 4, "C*": 5}, "sunlight_absorbed_by_an_opaque_piece_percent": 45, "daylight_through_a_10_nm_film_percent": 17, "width_of_hyperbolic_range_eV": 0.12, "absorption_of_a_small_sphere_in_water_um2_per_um3": {"400 to 700 nm": 11, "700 to 1350 nm": 4.9}, "mean_interband_ε2_from_800_to_2500_nm": 16}, "structure": {"origin_choice": 2, "cell": {"a": 3.643, "c": 8.086}, "sites": [["Zr", "2c", 0.25, 0.25, 0.2563], ["As", "2c", 0.25, 0.25, 0.6177], ["P", "2a", 0.75, 0.25, 0]], "relaxed_in": "r²SCAN", "starting_structure": "a calculated one from the Alexandria database"}, "ground_state": {"method": "r²SCAN", "program": "dft", "energy_above_hull_meV_per_atom": 42, "magnetic_order": "none"}, "notes_on_the_results": {"notes": ["The free electrons' plasma energy is 4.99 eV (5.9 across c and 2.1 along c). The plasmon is given for light polarised across c, where the crystal conducts best. That polarisation's ε₁ first rises through zero at 1.20 eV, but with an ε₂ of 15 that is too damped to count as a plasmon. The lowest zero that is sharp, or has little loss, is the plasmon at 19.24 eV.", "Up to 8 eV, the mean ε₂ of the transitions between bands has a local peak of 29 at 2.1 eV. For light polarised across c, the ε₂ of the transitions between bands is already over 1 at 0.3 eV, the lowest energy that is looked at, so no onset is given. A clear window, in which it stays under 1 just above the plasmon, is looked for only where the plasmon lies under 5 eV.", "At 633 nm, depending on the polarisation, it reflects 55% across c and 51% along c, a contrast of 4 points.", "Between 0.5 and 5 eV, a small sphere of it in water absorbs with its most prominent peak at 1.16 eV, where its cross-section for each volume is 6.5 μm² per μm³ and ε is −2.4 + 14i for the polarisation that absorbs most. By 5 eV that cross-section has risen further, to 36. The sphere's plasmon needs ε₁ near −3.5 and a small ε₂.", "From 0.86 eV to 0.98 eV the crystal is hyperbolic: ε₁ is negative for one polarisation and positive for another, and in both larger in size than ε₂. The loss matters least at 0.93 eV, where ε is −22 + 18i across c and 16 + 13i along c. Its lower end is set by the positive ε₁, and just beyond it ε is 14 + 15i along c. Its upper end is set by the negative ε₁, and just beyond it ε is −16 + 16i across c."]}, "run_times": {"this_property": ["r²SCAN single point with independent-particle optics (6 atoms, 576 k-points, 77 bands, k·p interpolation between the k-points): 45 s on 4 vCPUs (AMD EPYC)."]}}